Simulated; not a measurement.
{"formula": "Y2PTe", "space_group": "P6_3/mmc", "property": "surface energy and work function", "of": {"face": "(0 0 0 1)", "termination": "half a plane of Te, with Y at 2.05 Å beneath it as cut"}, "method": {"name": "r²SCAN+rVV10 on a slab", "program": "dft", "known_error": "In our r²SCAN tests, work functions were 0.2 eV too low on average and up to 0.7 (37 faces of 16 crystals), and five elements' mean surface energies within 21% of measurement; compounds' are untested."}, "notes": ["The surface stress is rough: in our test on one face of a metal, it went from 0.8 to 1.9 N/m with the mesh and the thickness.", "The cut leaves half of one plane on each side, and a face that ends in a whole plane can have very different values.", "The cut breaks 20.6 Y–Te (3.13 Å) bonds per nm², for the two new faces together.", "The slab is bare and stoichiometric. A learned potential (PET-OMat) chose its cut and starting positions, from which r²SCAN+rVV10 relaxed it. A reconstruction may have been missed, and no other thickness was tried.", "The values leave out spin–orbit coupling."], "caution": "The crystal's structure or ground state is in some doubt; see the notes after the results.", "structure": {"cell": {"a": 4.099, "c": 14.135}, "sites": [["Y", "4f", "1/3", "2/3", 0.6052], ["P", "2a", 0, 0, 0], ["Te", "2c", "1/3", "2/3", 0.25]], "relaxed_in": "r²SCAN+rVV10", "starting_structure": "a guess, made by putting other elements into another crystal's structure, and relaxing or resizing it with learned potentials", "slab": {"atoms": 16, "thickness_A": 14.1, "surface_cell": {"a": 4.1, "b": 7.1, "gamma": 90.0}}}, "values": {"surface_energy_J_per_m2": 1.27, "work_function_eV": 4.69, "tensile_surface_stress_averaged_over_directions_N_per_m": 0.4, "outer_atoms_move_out_from_slab_middle_A": {"Te": -0.06}}, "ground_state": {"method": "r²SCAN+rVV10", "program": "dft", "energy_above_hull_meV_per_atom": 0, "magnetic_order": "none"}, "notes_on_the_results": {"notes": ["The remaining notes are on the crystal's structure and ground state.", "Learned potentials relaxed some other structures of this formula and put them higher, and DFT didn't calculate them, so one may still be lower."]}, "run_times": {"this_property": ["The learned potential PET-OMat, first guess at the structure, which DFT may not use (8 atoms): 9 s on 4 vCPUs (AMD EPYC).", "The learned potential PET-OMat, screening and relaxations of candidate slabs, 3 runs (at most 112 atoms): from 18 s (1 face) to 2.5 min (13 faces) on 16 vCPUs, summing to 3.5 min.", "r²SCAN+rVV10 relaxation in a fixed cell, 4 runs (cell with vacuum, 4 steps): from 33 s (24 atoms, 27 k-points) to 3.0 min (48 atoms, 15 k-points) on 16 vCPUs, summing to 4.9 min.", "r²SCAN+rVV10 single point, 8 runs: from 28 s (16 atoms, 560 k-points) to 2.2 min (48 atoms, 28 k-points, cell with vacuum) on 16 vCPUs, summing to 7.1 min.", "Together these used 4.1 vCPU-hours.", "These runs were for 4 cuts of its faces together."]}}